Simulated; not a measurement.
{"formula": "YCu4ZnGa2", "space_group": "R-3m", "property": "relaxed structure and formation energy", "method": {"name": "r²SCAN", "program": "dft", "known_error": "On alloys and other crystals with few anions or none in our tests, it missed measured formation enthalpies by 0.05 eV per atom and volumes by 1.5% on average. Its competing phases and elements may have used any of our builds. Put on one zero, their energies agreed within 0.13 meV per atom in nine of ten, but about one magnetic run in fifty ended in another state."}, "notes": ["A learned potential took the relaxation's first steps, and DFT finished it. No distortion of lower symmetry was looked for, except any that an order of spins or orbitals brings, so the crystal may be unstable against one.", "The hull is built from a list of measured and predicted phases of these elements, in the same method. Most of those were relaxed by a learned potential and then loosely by DFT, which in a few left the potential's cell as it was.", "In our tests the cohesive energies of 22 transition metals missed by 0.4 eV per atom on average, and a compound carries its elements' errors in proportion.", "The states at the Fermi level are averaged over about 0.1 eV.", "A label such as Cu1 counts that element's sites, in the structure's order.", "The formation energy is relative to hcp Y (ferromagnetic in r²SCAN, unlike the real metal; the moments lower that metal by about 40 meV per Y atom), fcc Cu, hcp Zn and α-Ga.", "Our list of phases has no other structure of this formula, so none was compared."], "values": {"formation_energy_eV_per_atom": -0.24, "energy_above_hull_meV_per_atom": 101, "cohesive_energy_eV_per_atom": 3.6, "band_gap_eV": 0.0, "states_at_fermi_level_per_eV_per_atom": 0.38, "unenhanced_sommerfeld_coefficient_mJ_per_K2_per_mol_of_atoms": 0.9, "density_g_per_cm3": 7.48, "volume_Å3_per_atom": 15.2, "magnetic_order": "none", "dimensions_of_bonding": 3, "is_polar": false, "nearest_neighbours_Å": {"Cu–Zn": 2.38, "Cu–Ga": 2.41, "Y–Cu": 2.96}, "neighbours": {"Y": "8 Cu (6 at 2.96 and 2 at 3.32 Å) and 6 Ga at 3.23 Å", "Cu1": "3 Zn at 2.52 Å, 4 Ga (3 at 2.63 and 1 at 2.79 Å), 6 Cu (3 at 2.84 and 3 at 2.90 Å) and 1 Y at 3.32 Å", "Cu2": "1 Zn at 2.38 Å, 3 Ga at 2.41 Å, 3 Cu at 2.84 Å and 3 Y at 2.96 Å", "Zn": "8 Cu (2 at 2.38 and 6 at 2.52 Å) [cube]", "Ga": "7 Cu (3 at 2.41, 3 at 2.63 and 1 at 2.79 Å), 3 Zn at 3.08 Å and 3 Y at 3.23 Å"}, "lowest_mixture_of_other_formulas": [{"formula": "YCu3Ga2", "space_group": "Cmmm", "share_of_atoms": 0.487, "formation_energy_eV_per_atom": -0.417, "structure_is_by_analogy": true}, {"formula": "Cu3Zn", "space_group": "I4/mmm", "share_of_atoms": 0.254, "formation_energy_eV_per_atom": -0.076, "structure_is_by_analogy": true}, {"formula": "Y2Cu3Ga5", "space_group": "Ibam", "share_of_atoms": 0.175, "formation_energy_eV_per_atom": -0.536, "structure_is_from": "Alexandria"}, {"formula": "Y2Cu3Zn14", "space_group": "R-3m", "share_of_atoms": 0.083, "formation_energy_eV_per_atom": -0.3, "structure_is_from": "our own calculations"}], "energy_above_that_mixture_meV_per_atom": 101}, "structure": {"cell": {"a": 4.115, "c": 24.87}, "sites": [["Y", "3a", 0, 0, 0], ["Cu", "6c", 0, 0, 0.1333], ["Cu", "6c", 0, 0, 0.4043], ["Zn", "3b", 0, 0, 0.5], ["Ga", "6c", 0, 0, 0.2454]], "relaxed_in": "r²SCAN", "before_relaxation": {"source": "a calculated one from the Alexandria database", "space_group": "R-3m", "cell": {"a": 4.177, "c": 24.922}, "sites": [["Y", "3a", 0, 0, 0], ["Cu", "6c", 0, 0, 0.1328], ["Cu", "6c", 0, 0, 0.4028], ["Zn", "3b", 0, 0, 0.5], ["Ga", "6c", 0, 0, 0.2468]]}}, "notes_on_the_results": {"notes": ["No lower state came from starting with parallel spins."]}, "run_times": {"relaxation_and_ground_state": ["The learned potential PET-MAD, first guess at the structure, which DFT may not use (8 atoms): 12 s on 4 vCPUs (AMD EPYC).", "r²SCAN single point, 5 runs (8 atoms): from 6 s (338 k-points, light settings) to 38 s (338 k-points, spin-polarised, light settings) on 4 vCPUs, summing to 82 s.", "r²SCAN relaxation (8 atoms, 392 k-points, 5 steps): 7 s on 16 vCPUs (AMD EPYC).", "r²SCAN single point with band energies (8 atoms, 400 k-points, bands at 213 k-points): 7 s on 16 vCPUs (AMD EPYC).", "Together these used 10 vCPU-minutes."]}}